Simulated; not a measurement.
{"material": "amorphous Ta₆₁Nb₁₇Bi₁₁Ge₁₁ oxide", "nominal_atomic_percent": {"Bi": 3.3, "Ge": 3.3, "Nb": 5.1, "O": 70.01, "Ta": 18.29}, "how_its_cells_were_made": "The learned potential PET-MAD-S 1.6 cooled 6 melts of about 100 atoms (starting temperature 3900 to 4500 K) at 86 to 99 K/ps, with its pressure corrected to DFT's, to 45% of their starting temperature, and then to 300 K in a few ps. VASP, in r²SCAN+rVV10 without spin, then relaxed each glass's atoms and volume at 0 K. Springs kept the hot anions from pairing. So fast a quench leaves more disorder than a real glass has, and the composition may really crystallise or unmix.", "cell": "Number 3 of 6. One cell's values scatter about the glass's.", "atoms_in_the_cell": {"Bi": 4, "Ge": 3, "Nb": 5, "O": 72, "Ta": 19}, "structure": {"method": "A learned potential's quench, last relaxed in r²SCAN+rVV10 by our DFT code.", "cubic_cell_side_angstrom": 11.553, "positions_angstrom": {"Bi": [[1.44, 10.78, 0.48], [4.48, 11.02, 9.32], [1.08, 1.73, 9.39], [6.78, 9.1, 11.52]], "Ge": [[9.8, 1.05, 1.52], [8.63, 5.37, 0.24], [4.53, 1.16, 1.37]], "Nb": [[9.68, 3.34, 8.96], [9.4, 10.2, 6.33], [7.92, 10.19, 3.25], [2.27, 6.03, 3.9], [3.22, 7.34, 9.13]], "O": [[11.53, 3.57, 8.95], [2.31, 9.72, 7.14], [10.17, 2.91, 6.52], [10.9, 5.68, 7.16], [3.69, 2.11, 5.22], [2.96, 7.18, 7.13], [4.48, 6.14, 9.68], [6.54, 9.44, 2.49], [5.09, 10.18, 11.04], [9.23, 9.2, 2.03], [8.33, 0.11, 7.12], [3.94, 10.61, 5.0], [2.15, 9.11, 4.39], [6.16, 0.75, 0.81], [3.25, 4.43, 3.8], [0.88, 7.78, 8.42], [4.01, 3.7, 10.92], [7.84, 5.05, 5.48], [5.61, 4.07, 8.5], [6.89, 5.57, 0.37], [5.89, 4.79, 2.76], [2.27, 5.44, 8.76], [4.41, 8.66, 8.77], [1.33, 1.18, 7.38], [6.81, 11.17, 4.59], [8.86, 9.39, 4.73], [0.78, 10.76, 9.5], [10.86, 6.87, 2.11], [1.16, 6.66, 5.38], [3.09, 2.89, 8.14], [8.63, 4.57, 7.81], [2.59, 7.94, 10.86], [11.21, 9.5, 6.3], [5.28, 7.82, 0.75], [3.93, 5.68, 0.91], [1.45, 11.36, 2.61], [4.31, 0.32, 2.95], [10.06, 6.16, 4.68], [8.53, 0.16, 2.3], [0.73, 4.87, 3.26], [10.2, 10.31, 8.3], [8.12, 2.15, 9.21], [0.93, 2.08, 4.97], [10.69, 1.75, 2.83], [3.29, 0.77, 0.25], [5.29, 4.5, 5.67], [6.46, 3.2, 11.39], [2.29, 7.01, 2.36], [10.17, 9.34, 10.82], [6.01, 2.13, 4.12], [5.25, 8.77, 6.3], [9.88, 3.72, 4.26], [0.53, 8.97, 1.09], [10.05, 0.29, 5.24], [8.86, 2.03, 0.44], [10.5, 1.36, 9.42], [10.87, 0.19, 0.36], [1.75, 4.33, 6.37], [6.91, 8.08, 9.63], [3.29, 9.41, 1.75], [6.41, 6.55, 7.43], [7.09, 2.69, 6.82], [8.26, 11.35, 10.49], [8.2, 8.92, 7.16], [5.35, 0.73, 6.76], [5.92, 1.15, 9.53], [9.25, 4.34, 10.46], [3.7, 7.09, 4.68], [9.29, 6.95, 11.51], [6.26, 10.46, 8.31], [4.62, 2.86, 1.9], [9.3, 4.67, 1.69]], "Ta": [[3.5, 7.58, 0.93], [10.02, 11.04, 10.06], [3.47, 8.63, 5.84], [6.67, 4.76, 7.01], [9.61, 4.76, 5.97], [6.52, 8.55, 7.9], [10.51, 5.32, 3.06], [2.87, 10.41, 3.28], [1.18, 6.02, 7.14], [2.26, 2.51, 6.35], [5.0, 3.71, 4.0], [5.37, 4.47, 0.89], [6.97, 1.15, 7.8], [3.91, 4.28, 9.22], [5.24, 0.54, 4.91], [0.63, 9.58, 7.94], [7.23, 1.58, 11.04], [10.67, 1.95, 4.77], [10.35, 8.3, 0.93]]}}, "density": {"method": "The volume that VASP's r²SCAN+rVV10 gave after the learned potential's quench.", "known_error": "It was 4% from the measured density (root mean square) in 45 oxide glasses and dense films.", "g_per_cm3": 6.58}, "thermal_conductivity": {"method": "Calculated by the harmonic theory of Allen and Feldman, in r²SCAN+rVV10 without spin, by our plane-wave PAW DFT code. That relaxed the cell's atoms again at its volume, to 0.003 eV/Å, and found its force constants by perturbation theory, at 500 eV and Γ. They were interpolated to 4×4×4 wavevectors, with the long-ranged forces of the Born charges. A mode's diffusivity sums its couplings to the others by the heat flux, and we gave that sum's delta function a Gaussian's standard deviation of 1 meV, which is four spacings of the lower half of the modes. The modes have Bose–Einstein statistics, and the structure is frozen at every temperature. Anharmonicity, the long free paths of sound waves, any electrons' heat and a film's interfaces are left out.", "known_error": "It usually reads low, and it failed its check on films. For about 55 bulk oxide glasses at room temperature, it gave a median 0.8 of the measured value, and 0.65 to 1.1 for eight in ten. About a quarter of those were measured as diffusivities, which we multiplied by our own heat capacities. For 19 oxide and nitride films the median was 0.8 too, but that range was 0.5 to 1.6, and it predicted the changes between one laboratory's films no better than assuming none. In–Zn and In–Ga–Zn oxides read 0.45 to 0.75, and no oxide of Hf or Zr could be checked. Other temperatures are nearly unchecked, and the cold values can be much lower still, as Si₃N₄'s was at 100 K.", "at_300_k_w_per_m_k": 0.551, "along_x_y_and_z_at_300_k_w_per_m_k": [0.512, 0.553, 0.588], "by_temperature_w_per_m_k": {"100 K": 0.309, "150 K": 0.404, "200 K": 0.469, "250 K": 0.516, "300 K": 0.551, "400 K": 0.597, "500 K": 0.624, "600 K": 0.641}}, "dielectric_response": {"method": "Perturbation theory in r²SCAN+rVV10 by our DFT code, on a shifted 2×2×2 mesh, with the ions' part from the harmonic modes at Γ. One soft mode can dominate that part in a cell.", "known_error": "These weren't themselves checked against measurements. In 356 oxide cells both constants were a median 2% above those of a method in VASP, whose static constant erred by about 25% against measured oxides. That one was 1.6 to 1.8 times too high for five of nine films with much La or Zr, and only 0.4 to 0.6 of the four highest measured constants, those of Nb₂O₅, SrTa₂O₆, LaLuO₃ and a bismuth borate.", "electronic_dielectric_constant": 4.1, "static_dielectric_constant": 16.9, "mean_born_charges_e": {"Bi": 4.02, "Ge": 4.12, "Nb": 6.09, "O": -2.39, "Ta": 5.95}}, "run_times": ["r²SCAN+rVV10 relaxation, perturbation theory with a field and Allen–Feldman sums in our DFT code (103 atoms): 711 s on 16 vCPUs (AMD EPYC)."]}